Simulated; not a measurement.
{"formula": "Ho5S7", "space_group": "C2/m", "property": "plasma frequency and Fermi velocity", "method": {"name": "r²SCAN", "program": "Our DFT code and BoltzTraP2 26.3.1", "known_error": "In our tests on 28 metals, its plasma frequencies missed the measured ones by 13% in the median and were mostly too high, most of all in the magnets Fe and FeSn, at 1.7 and 2.6 times the measured."}, "notes": ["BoltzTraP2 interpolated the bands from 614 irreducible k-points. The sums over the Fermi surface are at 300 K, without spin–orbit coupling. The plasma frequency is Drude's, unscreened. All electrons are taken to have one mean free path λ, which isn't calculated. Correlations that make electrons heavier are left out.", "The remaining notes are on the crystal's structure and ground state.", "Ho is calculated as trivalent, with its 4f electrons held in the core, so their moment and levels are left out. Its PAW file is pslibrary's, regenerated with an added f projector that was set by agreement with VASP."], "structure": {"cell": {"a": 12.746, "b": 3.776, "c": 11.529, "beta": 104.6}, "sites": [["Ho", "2a", 0, 0, 0], ["Ho", "4i", 0.1117, 0, 0.4214], ["Ho", "4i", 0.2999, 0, 0.1876], ["S", "2d", 0, 0.5, 0.5], ["S", "4i", 0.0416, 0, 0.7851], ["S", "4i", 0.2592, 0, 0.6471], ["S", "4i", 0.3411, 0, 0.9486]], "relaxed_in": "r²SCAN", "starting_structure": "a calculated one from the Materials Project"}, "values": {"plasma_frequency_eV": 2.23, "rms_fermi_velocity_1e5_m_per_s": 6.23, "resistivity_times_mean_free_path_1e-16_ohm_m2": 63.1, "lowest_plasma_frequency_eV": 0.97, "highest_plasma_frequency_eV": 3.39, "resistivity_times_mean_free_path_along_best_axis_1e-16_ohm_m2": 28.1, "resistivity_times_mean_free_path_along_worst_axis_1e-16_ohm_m2": 290}, "ground_state": {"method": "r²SCAN", "program": "our DFT code", "energy_above_hull_meV_per_atom": 3, "magnetic_order_without_4f_moments": "none"}, "notes_on_the_results": {"notes": ["The plasma frequency is 3.39 eV along b, 1.57 at 9° from a and 0.97 at 9° from the normal to the ab plane, with a root mean square of 2.23. On their own k-mesh, these sums have 0.11 states per eV and atom at the Fermi level.", "The resistivity times λ is 28.1 × 10⁻¹⁶ Ω m² along b, 117 at 7° from a and 290 at 7° from the normal to the ab plane, with a harmonic mean of 63.1."]}, "run_times": {"this_property": ["Our DFT code, r²SCAN single point with band energies, 5 runs (12 atoms, 180 k-points): from 11 s (bands at 85 k-points) to 21 s (bands at 614 k-points) on 16 vCPUs (AMD EPYC), summing to 78 s.", "BoltzTraP2, band interpolation and Boltzmann transport, 3 runs (12 atoms, 3 bands): from 3 s (85 irreducible k-points) to 3 s (614 irreducible k-points) on 4 vCPUs (AMD EPYC), summing to 9 s.", "Together these used 21 vCPU-minutes."]}}